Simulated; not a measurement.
{"formula": "CaMgSnAs2", "space_group": "Cmc2_1", "property": "refractive index and optical absorption", "method": {"name": "r²SCAN+rVV10 by independent particles, moved to HSE06's gap, without excitons, local fields, phonons or spin–orbit coupling", "program": "dft", "known_error": "In our tests on 54 crystals with direct gaps over 1.2 eV, it missed the refractive index measured below the gap by 3% on average, while Abbe numbers were about a quarter too high, and absorption near the edge was often only half the measured."}, "notes": ["The onsets share the error of HSE06's gap. In our tests on 150 semiconductors to which it gave 1 to 4 eV, HSE06 missed the measured gap by 0.3 eV on average, and was up to about 1 eV too narrow in ionic ones."], "caution": "The crystal's structure or ground state is in some doubt; see the notes after the results.", "structure": {"cell": {"a": 4.16, "b": 14.553, "c": 8.519}, "sites": [["Ca", "4a", 0, 0.1733, 0], ["Mg", "4a", 0, 0.4027, 0.18], ["Sn", "4a", 0, 0.09, 0.3652], ["As", "4a", 0, 0.2018, 0.6296], ["As", "4a", 0, 0.4749, 0.4593]], "relaxed_in": "r²SCAN+rVV10", "starting_structure": "a calculated one from the Open Quantum Materials Database"}, "values": {"refractive_index_at_long_wavelengths": 3.27, "electronic_permittivity": 10.7, "refractive_index_at_589_nm": 4.01, "refractive_index_at_589_nm_by_polarisation": {"along a": 4.17, "along b": 4.01, "along c": 3.85}, "birefringence_at_long_wavelengths": 0.086, "birefringence_at_589_nm": 0.319, "abbe_number": null, "onset_of_direct_absorption_at_1_per_μm_eV": 1.44, "onset_above_band_gap_eV": 0.17, "onset_of_direct_absorption_at_10_per_μm_eV": 2.17, "direct_absorption_at_589_nm_per_μm": 9.3, "efficiency_of_an_ideal_solar_cell_0.5_μm_thick_by_direct_absorption_percent": 28.1}, "ground_state": {"method": "r²SCAN+rVV10", "program": "dft", "energy_above_hull_meV_per_atom": 89, "magnetic_order": "none"}, "notes_on_the_results": {"notes": ["Every transition is moved up by 0.18 eV, which makes the least direct gap 1.36 eV, as in HSE06. The band gap in HSE06 is 1.27 eV, and without phonons nothing is absorbed between the two.", "The transition across r²SCAN+rVV10's least direct gap, at Γ, is allowed: its Kane energy 2|p|²/m is 1.15 eV, as a mean over polarisations (0.00 along a, 3.4 along b and 0.00 along c).", "Some polarisation reaches 1 per μm at 1.38 eV, and at 1.83 eV all of them do, a spread of 0.46 eV. By axis, it is first reached at 1.83 eV along a, 1.38 eV along b and 1.46 eV along c.", "Up to 8 eV, the mean ε₂, smoothed by 0.1 eV, has peaks of 8.0 at 2.4 eV and 20 at 3.6 eV.", "Light of 589 nm lies above the direct gap, so the index there is the real part of a complex one, which we haven't tested and which can change fast with the wavelength. The mean index doesn't rise from 656 nm to 486, where it is 3.84 and 3.76, so it has no Abbe number.", "Sunlight (AM1.5G) offers 36.7 mA/cm² above the band gap of 1.27 eV, of which a film 500 nm thick on a mirror, with no reflection at its front, absorbs 31.5 by direct transitions. With only the radiative loss of a perfect absorber with that gap, a film's efficiency would be 28.1%.", "The remaining notes are on the crystal's structure and ground state.", "At its size, the gap in r²SCAN+rVV10 is typically 20 to 40% too narrow, by our tests, and can be under half the real one."]}, "run_times": {"this_property": ["HSE06 single point with band energies (10 atoms, 80 k-points, bands at 3 k-points): 47 s on 16 vCPUs (AMD EPYC).", "r²SCAN+rVV10 single point with independent-particle optics (10 atoms, 80 k-points, 122 bands, k·p interpolation between the k-points): 73 s on 4 vCPUs (AMD EPYC).", "r²SCAN+rVV10 single point with independent-particle optics (10 atoms, 80 k-points, 1 k-point for the optics, 26 empty bands): 38 s on 4 vCPUs (AMD EPYC).", "Together these used 20 vCPU-minutes."]}}